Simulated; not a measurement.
{"formula": "RbLiSnCl4", "space_group": "P2_1/m", "property": "effective masses", "method": {"name": "r²SCAN+rVV10 without spin–orbit coupling or phonons, as the bare bands' conductivity masses, averaged over each edge's carriers at 300 K", "program": "The DFT code and BoltzTraP2 26.3.1", "known_error": "In our tests against HSE06 with spin–orbit coupling, r²SCAN's mean masses were 8% off for the electrons of 12 semiconductors and 13% off for the holes of nine, which were mostly too light."}, "notes": ["A carrier's mass is the harmonic mean over directions.", "The distance to the next band is the least at one k-point, among the states within 0.1 eV of the edge.", "Spin–orbit coupling on its heavy atoms can change the masses markedly.", "Coordinates of k are in the reciprocal axes of the conventional cell.", "The remaining notes are on the crystal's structure and ground state.", "The gap of a halide in r²SCAN+rVV10 is typically 25 to 35% too narrow, by our tests."], "structure": {"cell": {"a": 6.634, "b": 6.897, "c": 9.025, "beta": 110.93}, "sites": [["Rb", "2e", 0.236, 0.25, 0.4511], ["Li", "2e", 0.7348, 0.25, 0.8143], ["Sn", "2e", 0.2841, 0.25, 0.9839], ["Cl", "2e", 0.8995, 0.25, 0.6365], ["Cl", "2e", 0.9526, 0.25, 0.081], ["Cl", "4f", 0.4967, 0.0097, 0.2175]], "relaxed_in": "r²SCAN+rVV10", "starting_structure": "a calculated one from the Alexandria database"}, "values": {"electron_mass_mₑ": 2.2, "electron_masses_by_direction_mₑ": {"along b": 1.2, "at 7° from [101]": 3.5, "at 11° from [10−1]": 3.8}, "electron_density_of_states_mass_mₑ": 3.6, "effective_density_of_conduction_states_at_300_K_per_cm3": 1.7e+20, "conduction_bottom_at": "near k = (0.5, 0.27, 0)", "distance_to_the_next_conduction_band_eV": 0.1, "hole_mass_mₑ": 2.9, "hole_masses_by_direction_mₑ": {"at 6° from [101]": 1.6, "along b": 3.8, "at 13° from [10−1]": 7.6}, "hole_density_of_states_mass_mₑ": 5.2, "effective_density_of_valence_states_at_300_K_per_cm3": 3e+20, "valence_top_at": "near k = (0.5, 0.27, 0)", "distance_to_the_next_valence_band_eV": 0.0}, "ground_state": {"method": "r²SCAN+rVV10", "program": "dft", "energy_above_hull_meV_per_atom": 56, "magnetic_order": "none"}, "run_times": {"this_property": ["r²SCAN+rVV10 single point with band energies, 6 runs (14 atoms, 24 k-points): from 10 s (bands at 48 k-points) to 25 s (bands at 320 k-points) on 16 vCPUs (Intel Xeon), summing to 1.8 min.", "r²SCAN+rVV10 single point with band energies (14 atoms, 24 k-points, bands at 1 k-point): 24 s on 4 vCPUs (Intel Xeon).", "BoltzTraP2, band interpolation and Boltzmann transport (14 atoms, 5 bands, 738 irreducible k-points): 39 s on 4 vCPUs (AMD EPYC).", "Together these used 32 vCPU-minutes."]}}